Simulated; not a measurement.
{"formula": "C7H6ClNO5", "space_group": "P2_1", "property": "spin–orbit splittings at the band edges", "method": {"name": "r²SCAN with spin–orbit coupling", "program": "dft", "known_error": "In our tests on 11 semiconductors with no atom heavier than tellurium, r²SCAN's split-off energies were typically 5% under the measured ones (in Carrier and Wei, arXiv:cond-mat/0403409), while its gaps are usually too narrow, and its spin splittings have had only one test against measurement (Sakano et al., arXiv:1205.3005)."}, "notes": ["The bands, and so the gap, were made self-consistent with spin–orbit coupling, with no atom moved.", "Coordinates of k are in the reciprocal axes of the conventional cell.", "The remaining notes are on the crystal's structure and ground state.", "In a crystal of molecules, the gap in r²SCAN+rVV10 was typically 35 to 45% narrower than by G₀W₀ in our tests."], "structure": {"cell": {"a": 5.056, "b": 9.455, "c": 8.228, "beta": 95.99}, "sites": [["C", "2a", -0.0004, 0, 0.2443], ["C", "2a", 0.015, 0.2596, 0.7488], ["C", "2a", 0.0875, 0.6207, 0.196], ["C", "2a", 0.1156, 0.1355, 0.1882], ["C", "2a", 0.1942, 0.5123, 0.648], ["C", "2a", 0.2079, 0.2599, 0.6398], ["C", "2a", 0.2961, 0.3893, 0.5886], ["H", "2a", 0.0202, 0.4188, 0.2185], ["H", "2a", 0.2574, 0.6162, 0.6129], ["H", "2a", 0.2846, 0.1616, 0.5971], ["H", "2a", 0.385, 0.221, 0.0674], ["H", "2a", 0.3682, 0.8614, 0.0484], ["H", "2a", 0.4308, 0.4481, 0.0505], ["O", "2a", 0.0437, 0.0138, 0.7495], ["O", "2a", 0.0255, 0.2483, 0.2316], ["O", "2a", 0.2717, 0.6113, 0.1122], ["O", "2a", 0.3101, 0.1215, 0.0985], ["O", "2a", 0.4842, 0.3539, 0.0192], ["N", "2a", 0.0902, 0.8767, 0.194], ["Cl", "2a", 0.4719, 0.8966, 0.5504]], "relaxed_in": "r²SCAN+rVV10", "starting_structure": "a measured one from the Crystallography Open Database"}, "values": {"r²SCAN_gap_without_the_coupling_eV": 3.86, "r²SCAN_gap_with_the_coupling_eV": 3.86, "valence_top_at": "near k = (0.38, 0.02, 0.35)", "conduction_bottom_at": "zone-boundary point k = (0, 0, 0.5)", "valence_spin_splitting_meV": 3, "conduction_spin_splitting_meV": 0, "conduction_spin_splitting_coefficient_α_eV_Å": "under 0.05"}, "ground_state": {"method": "r²SCAN+rVV10", "program": "dft", "energy_above_hull_meV_per_atom": 194, "magnetic_order": "none"}, "notes_on_the_results": {"notes": ["Without the coupling, neither edge is a threefold level that lies clear of the other bands, so no split-off energy is given.", "Spins at the valence edge: the band's two branches lie 2.6 meV apart. The edge is a valley away from the k-points at which time reversal makes them meet, so it has no linear coefficient.", "Spins at the conduction edge: the band's two branches lie within 1 meV of each other. Near the zone-boundary point k = (0, 0, 0.5) they have no splitting that is linear in k, or one with a coefficient under 0.05 eV Å.", "The remaining notes are on the crystal's structure and ground state.", "Its volume ends 6% smaller than in the measured structure from which it began. The calculation leaves out thermal and zero-point expansion."]}, "run_times": {"this_property": ["r²SCAN single point (40 atoms, 24 k-points): 34 s on 4 vCPUs (Intel Xeon).", "r²SCAN single point (40 atoms, 108 k-points): 12 s on 16 vCPUs (AMD EPYC).", "r²SCAN single point with band energies, 3 runs (40 atoms, 24 k-points): from 7 s (bands at 10 k-points) to 19 s (bands at 70 k-points) on 16 vCPUs, summing to 35 s.", "r²SCAN+SOC single point with band energies (40 atoms, 24 k-points, with a search for the band edges over many further k-points): 2.8 min on 16 vCPUs (Intel Xeon).", "Together these used 60 vCPU-minutes."]}}